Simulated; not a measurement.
{"material": "amorphous Ga₂₆Ge₁₂Te₆₂", "nominal_atomic_percent": {"Ga": 26.0, "Ge": 12.0, "Te": 62.0}, "how_its_cells_were_made": "A learned potential (a NEP) cooled 6 melts of about 100 atoms (starting temperature 1200 K) at 0.7 K/ps, under 0.3 GPa, and another, PET-MAD, annealed them. VASP, in r²SCAN+rVV10 without spin, then relaxed each glass's atoms and volume at 0 K. The melts were cooled under a load, which was chosen to bring six trial glasses near their measured densities. So fast a quench leaves more disorder than a real glass has, and the composition may really crystallise or unmix.", "cell": "Number 5 of 6. One cell's values scatter about the glass's.", "atoms_in_the_cell": {"Ga": 26, "Ge": 12, "Te": 62}, "structure": {"method": "A learned potential's quench, last relaxed in r²SCAN+rVV10 by our DFT code.", "cubic_cell_side_angstrom": 14.913, "positions_angstrom": {"Ga": [[8.85, 1.15, 12.54], [4.63, 10.43, 2.29], [10.54, 10.65, 4.67], [10.66, 14.11, 6.25], [9.01, 3.27, 8.48], [9.49, 8.94, 13.14], [13.77, 8.96, 12.4], [3.73, 12.67, 5.71], [7.95, 6.12, 10.91], [5.52, 0.69, 4.04], [0.84, 14.63, 0.66], [11.82, 11.0, 8.49], [10.29, 4.49, 3.1], [8.74, 6.3, 5.48], [13.22, 14.05, 3.06], [2.81, 5.71, 5.62], [10.28, 0.1, 9.41], [4.54, 11.25, 8.64], [2.33, 14.43, 8.92], [0.19, 5.11, 12.14], [6.01, 8.23, 14.19], [7.38, 1.88, 1.4], [0.64, 3.03, 7.21], [12.52, 0.06, 14.69], [12.73, 7.73, 3.08], [4.71, 14.15, 0.39]], "Ge": [[4.86, 8.87, 5.86], [1.96, 2.06, 10.94], [2.44, 8.16, 14.37], [6.03, 14.62, 13.24], [4.91, 14.3, 11.04], [14.32, 6.19, 6.19], [14.54, 10.67, 1.23], [7.98, 3.11, 4.68], [14.51, 4.72, 4.14], [3.88, 5.86, 11.57], [12.12, 10.97, 0.7], [6.79, 10.23, 5.42]], "Te": [[8.46, 6.32, 2.88], [11.38, 1.83, 12.97], [0.81, 10.3, 13.8], [3.09, 14.88, 4.63], [11.64, 10.56, 13.0], [10.98, 1.67, 7.4], [10.94, 4.8, 5.65], [4.51, 8.68, 8.37], [0.64, 12.71, 2.57], [3.11, 10.37, 4.47], [5.71, 5.23, 9.86], [0.24, 8.52, 2.53], [2.34, 14.25, 11.62], [1.9, 5.27, 3.19], [3.85, 4.5, 13.84], [1.39, 7.69, 6.68], [10.73, 9.28, 2.24], [9.95, 2.23, 1.79], [9.29, 12.9, 4.41], [7.99, 1.23, 10.0], [11.99, 14.56, 11.27], [13.84, 1.36, 1.67], [11.37, 8.71, 9.76], [2.14, 12.08, 7.78], [6.16, 12.42, 6.8], [10.11, 4.85, 10.25], [8.42, 13.57, 13.01], [4.32, 7.89, 1.35], [5.15, 6.59, 4.8], [0.23, 1.08, 8.93], [4.72, 0.53, 8.68], [7.41, 0.77, 5.82], [13.84, 4.79, 8.3], [3.16, 3.59, 7.04], [3.76, 11.76, 0.28], [14.74, 9.46, 10.0], [6.7, 2.26, 13.71], [4.11, 8.45, 12.27], [7.57, 10.24, 14.33], [14.87, 2.61, 12.68], [12.16, 7.65, 5.73], [12.87, 10.51, 5.95], [8.64, 8.8, 10.59], [5.51, 11.77, 10.95], [1.44, 5.67, 14.45], [1.67, 5.81, 10.15], [7.22, 4.59, 6.93], [14.28, 2.33, 5.01], [8.96, 9.03, 6.31], [7.35, 5.96, 13.61], [13.24, 13.93, 5.67], [7.15, 10.37, 2.88], [14.42, 13.58, 13.56], [13.81, 12.08, 9.77], [6.74, 14.28, 2.03], [9.96, 6.59, 14.2], [2.96, 1.13, 0.56], [5.73, 3.18, 3.04], [12.79, 5.28, 2.13], [11.14, 13.33, 1.39], [13.0, 6.53, 12.66], [9.76, 12.63, 8.34]]}}, "density": {"method": "The volume that VASP's r²SCAN+rVV10 gave after the learned potential's quench.", "known_error": "It was about 4% under the measured density in 32 chalcogenide glasses and films.", "g_per_cm3": 5.31}, "thermal_conductivity": {"method": "Calculated by the harmonic theory of Allen and Feldman, in r²SCAN+rVV10 without spin, by our plane-wave PAW DFT code. That relaxed the cell's atoms again at its volume, to 0.003 eV/Å, and found its force constants by perturbation theory, at 420 eV and Γ. They were interpolated to 4×4×4 wavevectors. The long-ranged forces of the Born charges are left out in this cell, where the filled and empty levels at that k-point, which may be a defect's, lie within 0.5 eV, and the levels there are smeared by 0.05 eV. A mode's diffusivity sums its couplings to the others by the heat flux, and we gave that sum's delta function a Gaussian's standard deviation of 0.35 meV, which is four spacings of the lower half of the modes. The modes have Bose–Einstein statistics, and the structure is frozen at every temperature. Anharmonicity, the long free paths of sound waves, any electrons' heat and a film's interfaces are left out.", "known_error": "It usually reads low, and it failed its check on changes. For about 35 chalcogenide glasses and films at room temperature, it gave a median of about 0.75 of the measured value, and 0.6 to 1.15 for eight in ten. Most bulk selenides read about 0.7, as did Ge₂Sb₂Te₅, the best-measured film, while one laboratory's films and two Te-rich glasses mostly read high. It followed the changes among bulk Ge–Ga–Se glasses, but among like tellurides it did worse than assuming none. Other temperatures are unchecked, and many such glasses soften or crystallise below 600 K.", "at_300_k_w_per_m_k": 0.136, "along_x_y_and_z_at_300_k_w_per_m_k": [0.132, 0.13, 0.146], "by_temperature_w_per_m_k": {"100 K": 0.126, "150 K": 0.132, "200 K": 0.134, "250 K": 0.135, "300 K": 0.136, "400 K": 0.136, "500 K": 0.137, "600 K": 0.137}}, "run_times": ["r²SCAN+rVV10 relaxation, perturbation theory and Allen–Feldman sums in our DFT code (100 atoms): 4,128 s on 16 vCPUs (AMD EPYC)."]}